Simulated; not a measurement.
{"formula": "Ba3Ta4O12", "space_group": "Im-3m", "property": "surface energy and work function", "of": {"face": "(1 1 0)", "termination": "half a plane of Ba2Ta2O2, with 4 O at 1.42 Å beneath it as cut"}, "method": {"name": "r²SCAN on a slab", "program": "dft", "known_error": "In our r²SCAN tests, work functions were 0.2 eV too low on average and up to 0.7 (37 faces of 16 crystals), and five elements' mean surface energies within 21% of measurement; compounds' are untested."}, "notes": ["The surface stress is rough: in our test on one face of a metal, it went from 0.8 to 1.9 N/m with the mesh and the thickness.", "The cut leaves half of one plane on each side, and a face that ends in a whole plane can have very different values.", "The cut breaks 30.3 Ba–O (2.82 to 2.86 Å) and 13.0 Ta–O (2.02 Å) bonds per nm², for the two new faces together.", "The slab is bare and stoichiometric. A learned potential (PET-OMat) chose its cut and starting positions, from which r²SCAN relaxed it. A reconstruction may have been missed, and no other thickness was tried.", "The values leave out spin–orbit coupling."], "caution": "Some of these results are doubtful; see the notes after them.", "values": {"surface_energy_J_per_m2": 1.63, "work_function_eV": null, "tensile_surface_stress_averaged_over_directions_N_per_m": -1.4, "outer_atoms_move_out_from_slab_middle_A": {"Ta": -0.48, "Ba": 0.15, "O": 0.85}}, "structure": {"cell": {"a": 8.09}, "sites": [["Ba", "6b", 0, 0.5, 0.5], ["Ta", "8c", 0.25, 0.25, 0.25], ["O", "24h", 0, 0.2538, 0.2538]], "relaxed_in": "r²SCAN", "starting_structure": "a calculated one from the Alexandria database", "slab": {"atoms": 38, "thickness_A": 11.4, "surface_cell": {"a": 7.01, "b": 7.01, "gamma": 109.5}}}, "ground_state": {"method": "r²SCAN", "program": "dft", "energy_above_hull_meV_per_atom": 26, "magnetic_order": "none"}, "notes_on_the_results": {"notes": ["The crystal has next to no gap, but the slab has one of 0.57 eV, and its Fermi level is taken at the middle of that. So its levels are unreliable, and aren't given as values.", "By its gap, even the slab's middle seems to have lost the crystal's carriers. So the surface energy and stress may depend on the slab's thickness, and needn't be a thick crystal's.", "Relaxing moves O atoms by up to 1.1 Å, so the values are of a face that has rearranged, and may no longer end as it was cut."]}, "run_times": {"this_property": ["The learned potential PET-OMat, first guess at the structure, which DFT may not use (19 atoms): 8 s on 4 vCPUs (AMD EPYC).", "The learned potential PET-OMat, screening and relaxations of candidate slabs, 4 runs: from 65 s (at most 112 atoms, 1 face) to 3.4 min (at most 200 atoms, 2 faces) on 16 vCPUs (AMD EPYC), summing to 8.9 min.", "r²SCAN relaxation in a fixed cell, 2 runs (cell with vacuum): 55 s (57 atoms, 25 k-points, 5 steps) and 2.7 min (76 atoms, 15 k-points, 8 steps) on 16 vCPUs (AMD EPYC).", "r²SCAN single point, 2 runs: 24 s (19 atoms, 833 k-points) and 25 s (57 atoms, 49 k-points, cell with vacuum) on 16 vCPUs (AMD EPYC).", "r²SCAN single point (76 atoms, 35 k-points, cell with vacuum): 9 s on one H100 GPU.", "r²SCAN single point (19 atoms, 910 k-points): 3.6 min on 4 vCPUs (Intel Xeon Platinum 8488C).", "r²SCAN relaxation in a fixed cell, 2 runs (cell with vacuum): 1.7 min (38 atoms, 36 k-points, 8 steps) and 3.5 min (76 atoms, 15 k-points, 7 steps) on 16 vCPUs (Intel Xeon).", "r²SCAN single point, 4 runs: from 20 s (19 atoms, 768 k-points) to 4.1 min (76 atoms, 49 k-points, cell with vacuum) on 16 vCPUs, summing to 8.6 min.", "r²SCAN single point with band energies (38 atoms, 64 k-points, bands at 20 k-points, cell with vacuum): 59 s on 16 vCPUs (AMD EPYC).", "Together these used 7.7 vCPU-hours and 9 s of an H100.", "These runs were for 4 cuts of its faces together."]}}